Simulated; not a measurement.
{"formula": "Y3GaN2", "space_group": "P6_3/mmc", "property": "optical response and colour of a metal", "method": {"name": "r²SCAN", "program": "dft", "known_error": "In our tests on 21 metals, its reflectance near 633 nm missed the measured one by 4 percentage points in the median, but by 19 to 28 in copper, TiN and AuAl₂, and in an earlier test by 38 in VN."}, "notes": ["The spectrum is that of independent particles, without local fields or spin–orbit coupling. The free electrons' damping isn't calculated, but taken as 0.1 eV. The transitions between bands are smeared by 0.1 eV, and their lifetimes, which would smooth peaks and dips, are left out.", "A reflectance is a flat surface's at normal incidence, and the colour is that of its mirror reflection in daylight. They and ε are means over polarisations. The film is free-standing and has that mean ε, and the sunlight is AM1.5G. The sphere is far smaller than the wavelength, and a value for a range is a mean over photon energy.", "The lowest plasmon is taken as the first energy at which ε₁ rises through zero with an ε₂ under 2, or under 5 if that zero is sharp. The strongest peak of energy loss can lie far higher. Over 8 eV ε₁ often grazes zero, so the plasmon can be many eV wide, and another zero could have counted. Its energy hasn't been tested against measurement."], "structure": {"cell": {"a": 3.491, "c": 20.504}, "sites": [["Y", "2a", 0, 0, 0], ["Y", "4f", "1/3", "2/3", 0.1339], ["Ga", "2b", 0, 0, 0.25], ["N", "4f", "1/3", "2/3", 0.5705]], "relaxed_in": "r²SCAN", "starting_structure": "a calculated one from the Open Quantum Materials Database"}, "values": {"unscreened_plasma_energy_of_free_electrons_eV": 3.7, "least_unscreened_plasma_energy_over_polarisations_eV": 1.24, "polarisation_of_plasmon_and_onset": "across c", "lowest_plasmon_eV": 13.0, "interband_onset_eV": null, "reflectance_percent": {"450 nm": 31, "550 nm": 39, "633 nm": 50, "650 nm": 52}, "permittivity_at_633_nm": {"ε1": -3.0, "ε2": 10}, "interband_ε2": {"0.5 eV": 13, "0.75 eV": 11, "1 eV": 9.2, "1.25 eV": 17, "1.5 eV": 15, "2 eV": 9.3, "3 eV": 5.3, "5 eV": 6.2}, "plasmonic_quality_−ε1/ε2_at_633_nm": 0.3, "colour_CIELAB": {"L*": 70, "a*": 5, "b*": 12, "C*": 13}, "sunlight_absorbed_by_an_opaque_piece_percent": 53, "daylight_through_a_10_nm_film_percent": 49, "width_of_hyperbolic_range_eV": 0.6, "absorption_of_a_small_sphere_in_water_um2_per_um3": {"400 to 700 nm": 27, "700 to 1350 nm": 7.9}, "mean_interband_ε2_from_800_to_2500_nm": 13}, "ground_state": {"method": "r²SCAN", "program": "dft", "energy_above_hull_meV_per_atom": 117, "magnetic_order": "none"}, "notes_on_the_results": {"notes": ["The free electrons' plasma energy is 3.70 eV (4.4 across c and 1.2 along c). The plasmon is given for light polarised across c, where the crystal conducts best. That polarisation's ε₁ first rises through zero at 1.08 eV, but with an ε₂ of 9.8 that is too damped to count as a plasmon. The lowest zero that is sharp, or has little loss, is the plasmon at 13.00 eV. By axis, the lowest plasmons are: none under 8 eV (a zero at 1.08 eV is too damped) across c and 6.14 eV (a zero at 0.22 eV is too damped) along c.", "Up to 8 eV, the mean ε₂ of the transitions between bands has local peaks of 13 at 0.6 eV, 18 at 1.4 eV, 6.5 at 4.9 eV and 7.3 at 6.6 eV. For light polarised across c, the ε₂ of the transitions between bands is already over 1 at 0.3 eV, the lowest energy that is looked at, so no onset is given. A clear window, in which it stays under 1 just above the plasmon, is looked for only where the plasmon lies under 5 eV.", "At 633 nm, depending on the polarisation, it reflects 51% across c and 49% along c, a contrast of 2 points.", "Between 0.5 and 5 eV, a small sphere of it in water absorbs with its most prominent peak at 3.96 eV, where its cross-section for each volume is 35 μm² per μm³ and ε is 1.5 + 4.5i for the polarisation that absorbs most. By 5 eV that cross-section has risen further, to 43. The sphere's plasmon needs ε₁ near −3.5 and a small ε₂.", "From 0.31 eV to 0.91 eV the crystal is hyperbolic: ε₁ is negative for one polarisation and positive for another, and in both larger in size than ε₂. The loss matters least at 0.48 eV, where ε is −62 + 32i across c and 18 + 9.9i along c. Its lower end is set by the positive ε₁, and just beyond it ε is 11 + 11i along c. Its upper end is set by the negative ε₁, and just beyond it ε is −10 + 10i across c."]}, "run_times": {"this_property": ["r²SCAN single point with independent-particle optics (12 atoms, 441 k-points, 94 empty bands): 31 min on 4 vCPUs (AMD EPYC)."]}}